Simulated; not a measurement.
{"formula": "CsKSe", "space_group": "Pnma", "property": "refractive index and optical absorption", "method": {"name": "r²SCAN+rVV10 by independent particles, moved to HSE06's gap, without excitons, local fields, phonons or spin–orbit coupling", "program": "dft", "known_error": "In our tests on 54 crystals with direct gaps over 1.2 eV, it missed the refractive index measured below the gap by 3% on average, while Abbe numbers were about a quarter too high, and absorption near the edge was often only half the measured."}, "notes": ["The onsets share the error of HSE06's gap. In our tests on 150 semiconductors to which it gave 1 to 4 eV, HSE06 missed the measured gap by 0.3 eV on average, and was up to about 1 eV too narrow in ionic ones.", "The remaining notes are on the crystal's structure and ground state.", "The gap in r²SCAN+rVV10 is typically 20 to 30% too narrow, by our tests."], "caution": "Some of these results are doubtful; see the notes after them.", "structure": {"cell": {"a": 8.775, "b": 5.34, "c": 9.617}, "sites": [["Cs", "4c", 0.0139, 0.25, 0.1858], ["K", "4c", 0.1499, 0.25, 0.5781], ["Se", "4c", 0.2768, 0.25, 0.8968]], "relaxed_in": "r²SCAN+rVV10", "starting_structure": "a calculated one from the Open Quantum Materials Database"}, "values": {"refractive_index_at_long_wavelengths": 1.94, "electronic_permittivity": 3.77, "refractive_index_at_589_nm": 2.04, "refractive_index_at_589_nm_by_polarisation": {"along a": 2.04, "along b": 2.02, "along c": 2.04}, "birefringence_at_long_wavelengths": 0.013, "birefringence_at_589_nm": 0.02, "abbe_number": 13, "onset_of_direct_absorption_at_1_per_μm_eV": 3.32, "onset_above_band_gap_eV": 0.13, "onset_of_direct_absorption_at_10_per_μm_eV": 4.01, "direct_absorption_at_589_nm_per_μm": 0, "efficiency_of_an_ideal_solar_cell_0.5_μm_thick_by_direct_absorption_percent": 2.1}, "ground_state": {"method": "r²SCAN+rVV10", "program": "dft", "energy_above_hull_meV_per_atom": 0, "magnetic_order": "none"}, "notes_on_the_results": {"notes": ["Every transition is moved up by 0.42 eV, which makes the least direct gap 3.19 eV, as in HSE06. That is also its band gap.", "The transition across r²SCAN+rVV10's least direct gap, at Γ, is forbidden or nearly so: its Kane energy 2|p|²/m is under 0.01 eV. The first transition at that point whose mean Kane energy is 1 eV or more lies 0.10 eV higher.", "Some polarisation reaches 1 per μm at 3.26 eV, and at 3.39 eV all of them do, a spread of 0.13 eV. By axis, it is first reached at 3.26 eV along a, 3.35 eV along b and 3.39 eV along c.", "Up to 10 eV, the mean ε₂, smoothed by 0.1 eV, has peaks of 5.0 at 4.7 eV and 6.1 at 5.4 eV.", "Sunlight (AM1.5G) offers 1.1 mA/cm² above the band gap of 3.19 eV, of which a film 500 nm thick on a mirror, with no reflection at its front, absorbs 0.8. With only the radiative loss of a perfect absorber with that gap, a film's efficiency would be 2.1%.", "Spin–orbit coupling, which is left out, narrows the band gap by 0.07 eV, and may move the onsets by as much."]}, "run_times": {"this_property": ["HSE06 single point with band energies (12 atoms, 45 k-points, bands at 7 k-points): 56 s on 16 vCPUs (Intel Xeon).", "r²SCAN+rVV10 single point with independent-particle optics (12 atoms, 54 k-points, 144 bands, k·p interpolation between the k-points): 1.9 min on 4 vCPUs (Intel Xeon).", "r²SCAN+rVV10 single point with independent-particle optics (12 atoms, 54 k-points, 1 k-point for the optics, 31 empty bands): 38 s on 4 vCPUs (Intel Xeon).", "Together these used 25 vCPU-minutes."]}}